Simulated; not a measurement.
{"material": "amorphous Nd₀.₆Sc₀.₄O₁.₀₉N₀.₂₇ on GaN", "family": "amorphous insulators on GaN and silicon carbide", "design": {"channel": "GaN", "host": "Nd", "guest": "Sc", "share": 0.4, "nitrogen": 0.2}, "what": "one periodic stack of amorphous Nd₀.₆Sc₀.₄O₁.₀₉N₀.₂₇ and GaN(0001), with two interfaces", "formula": "Ga120Nd27Sc18H18N135O54", "method": "Quenched from the melt with the learned potential PET-MAD, and partly relaxed in r²SCAN (our DFT code) with the channel's inner planes held. The barriers use this stack's line-up, HSE06 edges for the channel, and dielectric-dependent PBE0 edges for the vibrating glass. The channel is two mirrored halves, whose backs are capped with hydrogen and face each other across a gap.", "check_against_measurements": {"summary": "Barriers for holes were compared with 18 photoemission values from three groups, mostly of simple oxides on GaN. A change of insulator within one group's values was 0.63 eV off, against 1.03 eV for predicting no change, but among the metal oxides alone it was hardly better than predicting no change. Barriers for electrons failed the same check (1.6 eV off, no better than no change), and oxynitrides, the interface's own dipole and the other properties are unchecked.", "properties": {"barrier for holes": {"bar": "missed, with an error in a change of 0.63 eV, where 0.5 was allowed and predicting no change gives 1.03", "least_change_taken_as_resolved": "0.65 eV"}}, "failed": {"barrier for electrons": "an error in a change of 1.63 eV, against a bar of 0.50 and 1.60 for predicting no change"}}, "known_limit": "Against 12 measured cases on GaN and SiC, ten of this method's conduction edges were within about 0.8 eV, as often high as low. MgO's was about 3 eV too low, and that of an oxide of Al and Ti 1.5 eV too high. So a change in the barrier for electrons between insulators was no better than predicting none. Where our DFT code holds a lanthanide's 4f shell in the core, it uses pslibrary's PAW files with an added f projector. That projector was set by agreement with VASP, so a repeat in VASP isn't wholly independent.", "caveats": ["The learned potential treated Nd as La. DFT has Nd with its 4f shell in the core, so the edges leave out any 4f levels.", "By our own rule, a cell is partly crystallised if its cations' strongest Bragg peak is over half a perfect crystal's. Glassy ones have 0.15 to 0.4 of it, and some lie between.", "The hybrid's gaps of these glasses can miss those of real films by about 2 eV either way. Silica's is 9.9 eV against a measured 8.9 (Afanas'ev and Stesmans, 2000), and MgO's barriers on GaN are 2.3 eV for holes and 0.1 for electrons, against a measured 1.2 and 2.8 (Supardan and colleagues, 2019)."], "quench_ps": 13.8, "partly_crystallised": false, "strongest_bragg_peak_of_the_cations": 0.224, "barriers_ev": {"electrons": 0.994, "holes": -0.495}, "r2scan_gap_at_one_k_point_ev": 1.619, "largest_force_left_ev_angstrom": 0.151, "structure_from_learned_potential": {"lattice_angstrom": [[9.567, 5.524, 0.0], [-9.567, 5.524, 0.0], [0.0, 0.0, 48.966]], "sites_fractional": [["Ga", 0.9916, 0.4864, 0.5732], ["Ga", 0.174, 0.8188, 0.5725], ["Ga", 0.9983, 0.996, 0.5635], ["Ga", 0.1655, 0.3305, 0.5741], ["Ga", 0.3179, 0.675, 0.576], ["Ga", 0.3248, 0.1508, 0.5719], ["Ga", 0.4964, 0.5067, 0.5753], ["Ga", 0.6739, 0.8266, 0.5747], ["Ga", 0.5014, 0.9933, 0.5701], ["Ga", 0.6588, 0.3273, 0.5742], ["Ga", 0.8321, 0.6579, 0.5752], ["Ga", 0.8302, 0.1612, 0.5722], ["N", 0.151, 0.6488, 0.5569], ["N", 0.3318, 0.9906, 0.5582], ["N", 0.1663, 0.1648, 0.5589], ["N", 0.3269, 0.5042, 0.5622], ["N", 0.502, 0.8236, 0.5613], ["N", 0.4909, 0.3285, 0.562], ["N", 0.6705, 0.6614, 0.5599], ["N", 0.8305, 0.9967, 0.5586], ["N", 0.6664, 0.1657, 0.5595], ["N", 0.8268, 0.4918, 0.5609], ["N", 0.0029, 0.8276, 0.5624], ["N", 0.9972, 0.3246, 0.5599], ["Ga", 0.1656, 0.6637, 0.5187], ["Ga", 0.3332, 0.9991, 0.519], ["Ga", 0.1693, 0.1697, 0.5187], ["Ga", 0.3328, 0.5017, 0.5214], ["Ga", 0.4997, 0.8302, 0.5206], ["Ga", 0.4996, 0.3339, 0.521], ["Ga", 0.6669, 0.6656, 0.5204], ["Ga", 0.83, 0.9997, 0.5186], ["Ga", 0.6669, 0.1676, 0.5197], ["Ga", 0.8328, 0.4988, 0.5205], ["Ga", 0.0003, 0.829, 0.5195], ["Ga", 0.0004, 0.3332, 0.5201], ["N", 0.0, 0.5, 0.5069], ["N", 0.1667, 0.8333, 0.5069], ["N", 0.0, 0.0, 0.5069], ["N", 0.1667, 0.3333, 0.5069], ["N", 0.3333, 0.6667, 0.5069], ["N", 0.3333, 0.1667, 0.5069], ["N", 0.5, 0.5, 0.5069], ["N", 0.6667, 0.8333, 0.5069], ["N", 0.5, 0.0, 0.5069], ["N", 0.6667, 0.3333, 0.5069], ["N", 0.8333, 0.6667, 0.5069], ["N", 0.8333, 0.1667, 0.5069], ["Ga", 0.0, 0.5, 0.4669], ["Ga", 0.1667, 0.8333, 0.4669], ["Ga", 0.0, 0.0, 0.4669], ["Ga", 0.1667, 0.3333, 0.4669], ["Ga", 0.3333, 0.6667, 0.4669], ["Ga", 0.3333, 0.1667, 0.4669], ["Ga", 0.5, 0.5, 0.4669], ["Ga", 0.6667, 0.8333, 0.4669], ["Ga", 0.5, 0.0, 0.4669], ["Ga", 0.6667, 0.3333, 0.4669], ["Ga", 0.8333, 0.6667, 0.4669], ["Ga", 0.8333, 0.1667, 0.4669], ["N", 0.1667, 0.6667, 0.4539], ["N", 0.3333, 1.0, 0.4539], ["N", 0.1667, 0.1667, 0.4539], ["N", 0.3333, 0.5, 0.4539], ["N", 0.5, 0.8333, 0.4539], ["N", 0.5, 0.3333, 0.4539], ["N", 0.6667, 0.6667, 0.4539], ["N", 0.8333, 1.0, 0.4539], ["N", 0.6667, 0.1667, 0.4539], ["N", 0.8333, 0.5, 0.4539], ["N", 0.0, 0.8333, 0.4539], ["N", 1.0, 0.3333, 0.4539], ["Ga", 0.1667, 0.6667, 0.4139], ["Ga", 0.3333, 1.0, 0.4139], ["Ga", 0.1667, 0.1667, 0.4139], ["Ga", 0.3333, 0.5, 0.4139], ["Ga", 0.5, 0.8333, 0.4139], ["Ga", 0.5, 0.3333, 0.4139], ["Ga", 0.6667, 0.6667, 0.4139], ["Ga", 0.8333, 1.0, 0.4139], ["Ga", 0.6667, 0.1667, 0.4139], ["Ga", 0.8333, 0.5, 0.4139], ["Ga", 0.0, 0.8333, 0.4139], ["Ga", 1.0, 0.3333, 0.4139], ["N", 0.0, 0.5, 0.4008], ["N", 0.1667, 0.8333, 0.4008], ["N", 0.0, 0.0, 0.4008], ["N", 0.1667, 0.3333, 0.4008], ["N", 0.3333, 0.6667, 0.4008], ["N", 0.3333, 0.1667, 0.4008], ["N", 0.5, 0.5, 0.4008], ["N", 0.6667, 0.8333, 0.4008], ["N", 0.5, 0.0, 0.4008], ["N", 0.6667, 0.3333, 0.4008], ["N", 0.8333, 0.6667, 0.4008], ["N", 0.8333, 0.1667, 0.4008], ["Ga", 0.0, 0.5, 0.3608], ["Ga", 0.1667, 0.8333, 0.3608], ["Ga", 0.0, 0.0, 0.3608], ["Ga", 0.1667, 0.3333, 0.3608], ["Ga", 0.3333, 0.6667, 0.3608], ["Ga", 0.3333, 0.1667, 0.3608], ["Ga", 0.5, 0.5, 0.3608], ["Ga", 0.6667, 0.8333, 0.3608], ["Ga", 0.5, 0.0, 0.3608], ["Ga", 0.6667, 0.3333, 0.3608], ["Ga", 0.8333, 0.6667, 0.3608], ["Ga", 0.8333, 0.1667, 0.3608], ["N", 0.1667, 0.6667, 0.3478], ["N", 0.3333, 1.0, 0.3478], ["N", 0.1667, 0.1667, 0.3478], ["N", 0.3333, 0.5, 0.3478], ["N", 0.5, 0.8333, 0.3478], ["N", 0.5, 0.3333, 0.3478], ["N", 0.6667, 0.6667, 0.3478], ["N", 0.8333, 1.0, 0.3478], ["N", 0.6667, 0.1667, 0.3478], ["N", 0.8333, 0.5, 0.3478], ["N", 0.0, 0.8333, 0.3478], ["N", 1.0, 0.3333, 0.3478], ["H", 0.3333, 1.0, 0.3269], ["H", 0.1667, 0.1667, 0.3269], ["H", 0.3333, 0.5, 0.3269], ["H", 0.5, 0.8333, 0.3269], ["H", 0.6667, 0.6667, 0.3269], ["H", 0.6667, 0.1667, 0.3269], ["H", 0.8333, 0.5, 0.3269], ["H", 0.0, 0.8333, 0.3269], ["H", 1.0, 0.3333, 0.3269], ["Ga", 0.9981, 0.4922, 0.0098], ["Ga", 0.1681, 0.8383, 0.9988], ["Ga", 0.9967, 0.0, 1.0], ["Ga", 0.1815, 0.3366, 0.9994], ["Ga", 0.3351, 0.664, 0.9973], ["Ga", 0.3281, 0.1602, 0.0012], ["Ga", 0.5122, 0.4897, 0.9995], ["Ga", 0.6653, 0.8281, 0.0004], ["Ga", 0.4992, 0.0014, 0.9974], ["Ga", 0.6532, 0.3457, 0.001], ["Ga", 0.8436, 0.6694, 0.0002], ["Ga", 0.8354, 0.1708, 0.9979], ["N", 0.1662, 0.666, 0.0115], ["N", 0.333, 0.9958, 0.0133], ["N", 0.1633, 0.1646, 0.0134], ["N", 0.3463, 0.5044, 0.0114], ["N", 0.4978, 0.8324, 0.0118], ["N", 0.4866, 0.3231, 0.0169], ["N", 0.6727, 0.6631, 0.0131], ["N", 0.8287, 0.0001, 0.0126], ["N", 0.6665, 0.1758, 0.011], ["N", 0.8331, 0.4991, 0.0139], ["N", 0.0039, 0.837, 0.0133], ["N", 0.0098, 0.3314, 0.014], ["Ga", 0.17, 0.6701, 0.0534], ["Ga", 0.3342, 0.0001, 0.0529], ["Ga", 0.1665, 0.1663, 0.0531], ["Ga", 0.3356, 0.5008, 0.0523], ["Ga", 0.4999, 0.8339, 0.0522], ["Ga", 0.498, 0.3321, 0.055], ["Ga", 0.6669, 0.6662, 0.053], ["Ga", 0.8328, 0.9999, 0.0526], ["Ga", 0.6662, 0.1674, 0.0518], ["Ga", 0.8307, 0.4999, 0.0545], ["Ga", 0.0009, 0.8345, 0.0531], ["Ga", 0.001, 0.3294, 0.0542], ["N", 0.0, 0.5, 0.0661], ["N", 0.1667, 0.8333, 0.0661], ["N", 0.0, 0.0, 0.0661], ["N", 0.1667, 0.3333, 0.0661], ["N", 0.3333, 0.6667, 0.0661], ["N", 0.3333, 0.1667, 0.0661], ["N", 0.5, 0.5, 0.0661], ["N", 0.6667, 0.8333, 0.0661], ["N", 0.5, 0.0, 0.0661], ["N", 0.6667, 0.3333, 0.0661], ["N", 0.8333, 0.6667, 0.0661], ["N", 0.8333, 0.1667, 0.0661], ["Ga", 0.0, 0.5, 0.1061], ["Ga", 0.1667, 0.8333, 0.1061], ["Ga", 0.0, 0.0, 0.1061], ["Ga", 0.1667, 0.3333, 0.1061], ["Ga", 0.3333, 0.6667, 0.1061], ["Ga", 0.3333, 0.1667, 0.1061], ["Ga", 0.5, 0.5, 0.1061], ["Ga", 0.6667, 0.8333, 0.1061], ["Ga", 0.5, 0.0, 0.1061], ["Ga", 0.6667, 0.3333, 0.1061], ["Ga", 0.8333, 0.6667, 0.1061], ["Ga", 0.8333, 0.1667, 0.1061], ["N", 0.1667, 0.6667, 0.1192], ["N", 0.3333, 1.0, 0.1192], ["N", 0.1667, 0.1667, 0.1192], ["N", 0.3333, 0.5, 0.1192], ["N", 0.5, 0.8333, 0.1192], ["N", 0.5, 0.3333, 0.1192], ["N", 0.6667, 0.6667, 0.1192], ["N", 0.8333, 1.0, 0.1192], ["N", 0.6667, 0.1667, 0.1192], ["N", 0.8333, 0.5, 0.1192], ["N", 0.0, 0.8333, 0.1192], ["N", 1.0, 0.3333, 0.1192], ["Ga", 0.1667, 0.6667, 0.1591], ["Ga", 0.3333, 1.0, 0.1591], ["Ga", 0.1667, 0.1667, 0.1591], ["Ga", 0.3333, 0.5, 0.1591], ["Ga", 0.5, 0.8333, 0.1591], ["Ga", 0.5, 0.3333, 0.1591], ["Ga", 0.6667, 0.6667, 0.1591], ["Ga", 0.8333, 1.0, 0.1591], ["Ga", 0.6667, 0.1667, 0.1591], ["Ga", 0.8333, 0.5, 0.1591], ["Ga", 0.0, 0.8333, 0.1591], ["Ga", 1.0, 0.3333, 0.1591], ["N", 0.0, 0.5, 0.1722], ["N", 0.1667, 0.8333, 0.1722], ["N", 0.0, 0.0, 0.1722], ["N", 0.1667, 0.3333, 0.1722], ["N", 0.3333, 0.6667, 0.1722], ["N", 0.3333, 0.1667, 0.1722], ["N", 0.5, 0.5, 0.1722], ["N", 0.6667, 0.8333, 0.1722], ["N", 0.5, 0.0, 0.1722], ["N", 0.6667, 0.3333, 0.1722], ["N", 0.8333, 0.6667, 0.1722], ["N", 0.8333, 0.1667, 0.1722], ["Ga", 0.0, 0.5, 0.2122], ["Ga", 0.1667, 0.8333, 0.2122], ["Ga", 0.0, 0.0, 0.2122], ["Ga", 0.1667, 0.3333, 0.2122], ["Ga", 0.3333, 0.6667, 0.2122], ["Ga", 0.3333, 0.1667, 0.2122], ["Ga", 0.5, 0.5, 0.2122], ["Ga", 0.6667, 0.8333, 0.2122], ["Ga", 0.5, 0.0, 0.2122], ["Ga", 0.6667, 0.3333, 0.2122], ["Ga", 0.8333, 0.6667, 0.2122], ["Ga", 0.8333, 0.1667, 0.2122], ["N", 0.1667, 0.6667, 0.2252], ["N", 0.3333, 1.0, 0.2252], ["N", 0.1667, 0.1667, 0.2252], ["N", 0.3333, 0.5, 0.2252], ["N", 0.5, 0.8333, 0.2252], ["N", 0.5, 0.3333, 0.2252], ["N", 0.6667, 0.6667, 0.2252], ["N", 0.8333, 1.0, 0.2252], ["N", 0.6667, 0.1667, 0.2252], ["N", 0.8333, 0.5, 0.2252], ["N", 0.0, 0.8333, 0.2252], ["N", 1.0, 0.3333, 0.2252], ["H", 0.3333, 1.0, 0.2461], ["H", 0.1667, 0.1667, 0.2461], ["H", 0.3333, 0.5, 0.2461], ["H", 0.5, 0.8333, 0.2461], ["H", 0.6667, 0.6667, 0.2461], ["H", 0.6667, 0.1667, 0.2461], ["H", 0.8333, 0.5, 0.2461], ["H", 0.0, 0.8333, 0.2461], ["H", 1.0, 0.3333, 0.2461], ["O", 0.3227, 0.5467, 0.8509], ["Nd", 0.0631, 0.5933, 0.9453], ["Sc", 0.2762, 0.4873, 0.9293], ["O", 0.7262, 0.4381, 0.7764], ["Nd", 0.5561, 0.1332, 0.879], ["O", 0.8769, 0.6758, 0.9625], ["O", 0.0349, 0.6983, 0.9081], ["Nd", 0.076, 0.5333, 0.8385], ["O", 0.3349, 0.3169, 0.6763], ["O", 0.9972, 0.1523, 0.6593], ["O", 0.6418, 0.4817, 0.6592], ["O", 0.1326, 0.8555, 0.7871], ["Nd", 0.4202, 0.7497, 0.7367], ["O", 0.3012, 0.644, 0.9593], ["Sc", 0.3944, 0.7584, 0.8671], ["N", 0.9011, 0.6176, 0.8426], ["O", 0.6851, 0.0435, 0.9033], ["Nd", 0.516, 0.8426, 0.9342], ["Sc", 0.1559, 0.1412, 0.8866], ["O", 0.7772, 0.2673, 0.661], ["O", 0.2947, 0.3262, 0.903], ["O", 0.2188, 0.3376, 0.9614], ["Nd", 0.1711, 0.4082, 0.7603], ["Sc", 0.9912, 0.8557, 0.937], ["O", 0.9856, 0.105, 0.908], ["N", 0.0522, 0.471, 0.7937], ["Sc", 0.6488, 0.1445, 0.6295], ["Nd", 0.3173, 0.3365, 0.8322], ["O", 0.6495, 0.3119, 0.6129], ["O", 0.3966, 0.5165, 0.7327], ["O", 0.4714, 0.1963, 0.9181], ["Nd", 0.9263, 0.2739, 0.8898], ["Sc", 0.7939, 0.4471, 0.6444], ["O", 0.8505, 0.9599, 0.8377], ["O", 0.5041, 0.5306, 0.9251], ["N", 0.0014, 0.234, 0.7295], ["Sc", 0.6829, 0.6386, 0.9468], ["O", 0.1318, 0.8649, 0.6471], ["O", 0.5783, 0.4751, 0.8636], ["O", 0.7131, 0.6304, 0.7253], ["O", 0.9774, 0.4622, 0.6119], ["Nd", 0.6802, 0.2382, 0.9454], ["O", 0.5798, 0.7497, 0.8658], ["O", 0.4523, 0.0798, 0.7779], ["O", 0.4755, 0.1956, 0.84], ["N", 0.9827, 0.5659, 0.6658], ["O", 0.51, 0.9392, 0.8428], ["Nd", 0.5231, 0.4378, 0.7038], ["Nd", 0.8021, 0.5672, 0.8872], ["O", 0.5062, 0.9969, 0.6071], ["Nd", 0.9796, 0.5997, 0.7693], ["N", 0.0763, 0.4208, 0.9216], ["Nd", 0.68, 0.4127, 0.8249], ["Nd", 0.3484, 0.9804, 0.82], ["Sc", 0.6903, 0.6609, 0.6321], ["O", 0.1641, 0.84, 0.9602], ["O", 0.4915, 0.419, 0.8024], ["Sc", 0.3259, 0.9581, 0.6266], ["Sc", 0.989, 0.2923, 0.631], ["O", 0.1612, 0.9879, 0.9125], ["Nd", 0.944, 0.1931, 0.8166], ["Nd", 0.4144, 0.3235, 0.6327], ["N", 0.7262, 0.2345, 0.7308], ["Nd", 0.9739, 0.9635, 0.6333], ["N", 0.0946, 0.5823, 0.7312], ["Nd", 0.8099, 0.844, 0.7076], ["Nd", 0.5537, 0.078, 0.6997], ["O", 0.756, 0.733, 0.7982], ["Nd", 0.9633, 0.8331, 0.8223], ["Sc", 0.3276, 0.0106, 0.9389], ["O", 0.8248, 0.1511, 0.6106], ["O", 0.4812, 0.7166, 0.7783], ["Sc", 0.6003, 0.2528, 0.7584], ["O", 0.1435, 0.2934, 0.6112], ["N", 0.6456, 0.9306, 0.7207], ["O", 0.1645, 0.995, 0.8564], ["O", 0.3675, 0.9125, 0.8987], ["N", 0.8683, 0.2181, 0.9611], ["N", 0.5102, 0.5347, 0.6129], ["Nd", 0.7867, 0.9152, 0.8845], ["O", 0.7597, 0.3446, 0.9023], ["O", 0.3722, 0.6559, 0.9031], ["Sc", 0.4176, 0.3207, 0.9383], ["O", 0.8551, 0.3102, 0.8454], ["O", 0.8112, 0.8102, 0.6621], ["N", 0.0669, 0.9438, 0.7141], ["O", 0.1621, 0.256, 0.796], ["Sc", 0.7935, 0.1024, 0.7452], ["Nd", 0.5935, 0.5772, 0.769], ["N", 0.5992, 0.4258, 0.9675], ["N", 0.8036, 0.7546, 0.9133], ["Sc", 0.0234, 0.1924, 0.9459], ["O", 0.4725, 0.0712, 0.6555], ["O", 0.7644, 0.8421, 0.6081], ["N", 0.4955, 0.0083, 0.9589], ["O", 0.4543, 0.2314, 0.7301], ["O", 0.2828, 0.0992, 0.6088], ["O", 0.2268, 0.7668, 0.8509], ["O", 0.769, 0.0543, 0.7854], ["Nd", 0.127, 0.1749, 0.6979], ["O", 0.0885, 0.2343, 0.8573], ["Sc", 0.0563, 0.6665, 0.6285], ["Nd", 0.9325, 0.3854, 0.7034], ["Nd", 0.2503, 0.0111, 0.75], ["O", 0.324, 0.1536, 0.9637], ["O", 0.9926, 0.0044, 0.9622], ["Sc", 0.4713, 0.5518, 0.8825], ["Sc", 0.1742, 0.8555, 0.8834], ["Nd", 0.6325, 0.851, 0.8135], ["N", 0.2411, 0.7614, 0.6052], ["Nd", 0.115, 0.7707, 0.6943], ["O", 0.8575, 0.6445, 0.6145], ["O", 0.338, 0.9051, 0.7193], ["O", 0.6425, 0.7806, 0.9638]]}, "structure_after_r2scan": {"lattice_angstrom": [[9.567, 5.524, 0.0], [-9.567, 5.524, 0.0], [0.0, 0.0, 48.966]], "sites_fractional": [["Ga", 0.9941, 0.4907, 0.574], ["Ga", 0.1756, 0.8224, 0.5728], ["Ga", 0.9979, 0.9974, 0.5653], ["Ga", 0.1658, 0.3332, 0.5746], ["Ga", 0.3199, 0.6795, 0.5768], ["Ga", 0.3291, 0.1578, 0.5726], ["Ga", 0.4969, 0.5093, 0.5757], ["Ga", 0.6772, 0.8308, 0.5749], ["Ga", 0.5027, 0.9973, 0.5709], ["Ga", 0.6604, 0.3314, 0.5748], ["Ga", 0.8323, 0.6608, 0.5757], ["Ga", 0.8309, 0.1648, 0.5728], ["N", 0.1536, 0.6524, 0.5572], ["N", 0.3333, 0.9952, 0.5587], ["N", 0.1665, 0.1662, 0.5595], ["N", 0.3275, 0.5067, 0.5623], ["N", 0.5039, 0.8277, 0.5617], ["N", 0.4939, 0.3331, 0.5616], ["N", 0.6713, 0.6647, 0.5601], ["N", 0.8321, 0.0006, 0.5587], ["N", 0.6673, 0.1693, 0.5597], ["N", 0.8289, 0.4953, 0.5611], ["N", 0.0034, 0.8295, 0.5623], ["N", 0.9979, 0.3282, 0.5601], ["Ga", 0.1656, 0.6639, 0.5191], ["Ga", 0.3334, 0.9996, 0.5195], ["Ga", 0.169, 0.1695, 0.5193], ["Ga", 0.3326, 0.5021, 0.5218], ["Ga", 0.4999, 0.8307, 0.521], ["Ga", 0.5001, 0.3345, 0.5212], ["Ga", 0.667, 0.6659, 0.5206], ["Ga", 0.8305, 0.0002, 0.519], ["Ga", 0.667, 0.1681, 0.5201], ["Ga", 0.833, 0.4991, 0.5209], ["Ga", 0.0003, 0.8296, 0.52], ["Ga", 0.0004, 0.3336, 0.5205], ["N", 0.0, 0.5, 0.5069], ["N", 0.1667, 0.8333, 0.5069], ["N", 0.0, 0.0, 0.5069], ["N", 0.1667, 0.3333, 0.5069], ["N", 0.3333, 0.6667, 0.5069], ["N", 0.3333, 0.1667, 0.5069], ["N", 0.5, 0.5, 0.5069], ["N", 0.6667, 0.8333, 0.5069], ["N", 0.5, 0.0, 0.5069], ["N", 0.6667, 0.3333, 0.5069], ["N", 0.8333, 0.6667, 0.5069], ["N", 0.8333, 0.1667, 0.5069], ["Ga", 0.0, 0.5, 0.4669], ["Ga", 0.1667, 0.8333, 0.4669], ["Ga", 0.0, 0.0, 0.4669], ["Ga", 0.1667, 0.3333, 0.4669], ["Ga", 0.3333, 0.6667, 0.4669], ["Ga", 0.3333, 0.1667, 0.4669], ["Ga", 0.5, 0.5, 0.4669], ["Ga", 0.6667, 0.8333, 0.4669], ["Ga", 0.5, 0.0, 0.4669], ["Ga", 0.6667, 0.3333, 0.4669], ["Ga", 0.8333, 0.6667, 0.4669], ["Ga", 0.8333, 0.1667, 0.4669], ["N", 0.1667, 0.6667, 0.4539], ["N", 0.3333, 1.0, 0.4539], ["N", 0.1667, 0.1667, 0.4539], ["N", 0.3333, 0.5, 0.4539], ["N", 0.5, 0.8333, 0.4539], ["N", 0.5, 0.3333, 0.4539], ["N", 0.6667, 0.6667, 0.4539], ["N", 0.8333, 1.0, 0.4539], ["N", 0.6667, 0.1667, 0.4539], ["N", 0.8333, 0.5, 0.4539], ["N", 0.0, 0.8333, 0.4539], ["N", 1.0, 0.3333, 0.4539], ["Ga", 0.1667, 0.6667, 0.4139], ["Ga", 0.3333, 1.0, 0.4139], ["Ga", 0.1667, 0.1667, 0.4139], ["Ga", 0.3333, 0.5, 0.4139], ["Ga", 0.5, 0.8333, 0.4139], ["Ga", 0.5, 0.3333, 0.4139], ["Ga", 0.6667, 0.6667, 0.4139], ["Ga", 0.8333, 1.0, 0.4139], ["Ga", 0.6667, 0.1667, 0.4139], ["Ga", 0.8333, 0.5, 0.4139], ["Ga", 0.0, 0.8333, 0.4139], ["Ga", 1.0, 0.3333, 0.4139], ["N", 0.0, 0.5, 0.4008], ["N", 0.1667, 0.8333, 0.4008], ["N", 0.0, 0.0, 0.4008], ["N", 0.1667, 0.3333, 0.4008], ["N", 0.3333, 0.6667, 0.4008], ["N", 0.3333, 0.1667, 0.4008], ["N", 0.5, 0.5, 0.4008], ["N", 0.6667, 0.8333, 0.4008], ["N", 0.5, 0.0, 0.4008], ["N", 0.6667, 0.3333, 0.4008], ["N", 0.8333, 0.6667, 0.4008], ["N", 0.8333, 0.1667, 0.4008], ["Ga", 0.0, 0.5, 0.3608], ["Ga", 0.1667, 0.8333, 0.3608], ["Ga", 0.0, 0.0, 0.3608], ["Ga", 0.1667, 0.3333, 0.3608], ["Ga", 0.3333, 0.6667, 0.3608], ["Ga", 0.3333, 0.1667, 0.3608], ["Ga", 0.5, 0.5, 0.3608], ["Ga", 0.6667, 0.8333, 0.3608], ["Ga", 0.5, 0.0, 0.3608], ["Ga", 0.6667, 0.3333, 0.3608], ["Ga", 0.8333, 0.6667, 0.3608], ["Ga", 0.8333, 0.1667, 0.3608], ["N", 0.1667, 0.6667, 0.3478], ["N", 0.3333, 1.0, 0.3478], ["N", 0.1667, 0.1667, 0.3478], ["N", 0.3333, 0.5, 0.3478], ["N", 0.5, 0.8333, 0.3478], ["N", 0.5, 0.3333, 0.3478], ["N", 0.6667, 0.6667, 0.3478], ["N", 0.8333, 1.0, 0.3478], ["N", 0.6667, 0.1667, 0.3478], ["N", 0.8333, 0.5, 0.3478], ["N", 0.0, 0.8333, 0.3478], ["N", 1.0, 0.3333, 0.3478], ["H", 0.3333, 1.0, 0.3269], ["H", 0.1667, 0.1667, 0.3269], ["H", 0.3333, 0.5, 0.3269], ["H", 0.5, 0.8333, 0.3269], ["H", 0.6667, 0.6667, 0.3269], ["H", 0.6667, 0.1667, 0.3269], ["H", 0.8333, 0.5, 0.3269], ["H", 0.0, 0.8333, 0.3269], ["H", 1.0, 0.3333, 0.3269], ["Ga", 0.9982, 0.4936, 0.0081], ["Ga", 0.17, 0.8437, 0.9981], ["Ga", 0.9985, 0.0052, 0.9992], ["Ga", 0.1825, 0.3414, 0.9992], ["Ga", 0.3364, 0.6689, 0.9968], ["Ga", 0.33, 0.1654, 0.0005], ["Ga", 0.5144, 0.4939, 0.999], ["Ga", 0.6662, 0.8332, 0.0], ["Ga", 0.5018, 0.0074, 0.9968], ["Ga", 0.6552, 0.3496, 0.9996], ["Ga", 0.8454, 0.6735, 0.9993], ["Ga", 0.8375, 0.1759, 0.9981], ["N", 0.1662, 0.6692, 0.011], ["N", 0.3347, 0.0008, 0.013], ["N", 0.1652, 0.1689, 0.0132], ["N", 0.3481, 0.5091, 0.0113], ["N", 0.4988, 0.8367, 0.0117], ["N", 0.4894, 0.3269, 0.0164], ["N", 0.6748, 0.6683, 0.0126], ["N", 0.8305, 0.0039, 0.0124], ["N", 0.6684, 0.1798, 0.0111], ["N", 0.8347, 0.503, 0.0134], ["N", 0.0052, 0.8416, 0.0129], ["N", 0.012, 0.3352, 0.0144], ["Ga", 0.1695, 0.6699, 0.0528], ["Ga", 0.3344, 0.0007, 0.0525], ["Ga", 0.1666, 0.1668, 0.0527], ["Ga", 0.3361, 0.5015, 0.0519], ["Ga", 0.4999, 0.8345, 0.0519], ["Ga", 0.4981, 0.3322, 0.0545], ["Ga", 0.6673, 0.6667, 0.0525], ["Ga", 0.833, 0.0004, 0.0523], ["Ga", 0.6661, 0.1682, 0.0515], ["Ga", 0.831, 0.5002, 0.0539], ["Ga", 0.0011, 0.8351, 0.0526], ["Ga", 0.0014, 0.3306, 0.054], ["N", 0.0, 0.5, 0.0661], ["N", 0.1667, 0.8333, 0.0661], ["N", 0.0, 0.0, 0.0661], ["N", 0.1667, 0.3333, 0.0661], ["N", 0.3333, 0.6667, 0.0661], ["N", 0.3333, 0.1667, 0.0661], ["N", 0.5, 0.5, 0.0661], ["N", 0.6667, 0.8333, 0.0661], ["N", 0.5, 0.0, 0.0661], ["N", 0.6667, 0.3333, 0.0661], ["N", 0.8333, 0.6667, 0.0661], ["N", 0.8333, 0.1667, 0.0661], ["Ga", 0.0, 0.5, 0.1061], ["Ga", 0.1667, 0.8333, 0.1061], ["Ga", 0.0, 0.0, 0.1061], ["Ga", 0.1667, 0.3333, 0.1061], ["Ga", 0.3333, 0.6667, 0.1061], ["Ga", 0.3333, 0.1667, 0.1061], ["Ga", 0.5, 0.5, 0.1061], ["Ga", 0.6667, 0.8333, 0.1061], ["Ga", 0.5, 0.0, 0.1061], ["Ga", 0.6667, 0.3333, 0.1061], ["Ga", 0.8333, 0.6667, 0.1061], ["Ga", 0.8333, 0.1667, 0.1061], ["N", 0.1667, 0.6667, 0.1192], ["N", 0.3333, 1.0, 0.1192], ["N", 0.1667, 0.1667, 0.1192], ["N", 0.3333, 0.5, 0.1192], ["N", 0.5, 0.8333, 0.1192], ["N", 0.5, 0.3333, 0.1192], ["N", 0.6667, 0.6667, 0.1192], ["N", 0.8333, 1.0, 0.1192], ["N", 0.6667, 0.1667, 0.1192], ["N", 0.8333, 0.5, 0.1192], ["N", 0.0, 0.8333, 0.1192], ["N", 1.0, 0.3333, 0.1192], ["Ga", 0.1667, 0.6667, 0.1591], ["Ga", 0.3333, 1.0, 0.1591], ["Ga", 0.1667, 0.1667, 0.1591], ["Ga", 0.3333, 0.5, 0.1591], ["Ga", 0.5, 0.8333, 0.1591], ["Ga", 0.5, 0.3333, 0.1591], ["Ga", 0.6667, 0.6667, 0.1591], ["Ga", 0.8333, 1.0, 0.1591], ["Ga", 0.6667, 0.1667, 0.1591], ["Ga", 0.8333, 0.5, 0.1591], ["Ga", 0.0, 0.8333, 0.1591], ["Ga", 1.0, 0.3333, 0.1591], ["N", 0.0, 0.5, 0.1722], ["N", 0.1667, 0.8333, 0.1722], ["N", 0.0, 0.0, 0.1722], ["N", 0.1667, 0.3333, 0.1722], ["N", 0.3333, 0.6667, 0.1722], ["N", 0.3333, 0.1667, 0.1722], ["N", 0.5, 0.5, 0.1722], ["N", 0.6667, 0.8333, 0.1722], ["N", 0.5, 0.0, 0.1722], ["N", 0.6667, 0.3333, 0.1722], ["N", 0.8333, 0.6667, 0.1722], ["N", 0.8333, 0.1667, 0.1722], ["Ga", 0.0, 0.5, 0.2122], ["Ga", 0.1667, 0.8333, 0.2122], ["Ga", 0.0, 0.0, 0.2122], ["Ga", 0.1667, 0.3333, 0.2122], ["Ga", 0.3333, 0.6667, 0.2122], ["Ga", 0.3333, 0.1667, 0.2122], ["Ga", 0.5, 0.5, 0.2122], ["Ga", 0.6667, 0.8333, 0.2122], ["Ga", 0.5, 0.0, 0.2122], ["Ga", 0.6667, 0.3333, 0.2122], ["Ga", 0.8333, 0.6667, 0.2122], ["Ga", 0.8333, 0.1667, 0.2122], ["N", 0.1667, 0.6667, 0.2252], ["N", 0.3333, 1.0, 0.2252], ["N", 0.1667, 0.1667, 0.2252], ["N", 0.3333, 0.5, 0.2252], ["N", 0.5, 0.8333, 0.2252], ["N", 0.5, 0.3333, 0.2252], ["N", 0.6667, 0.6667, 0.2252], ["N", 0.8333, 1.0, 0.2252], ["N", 0.6667, 0.1667, 0.2252], ["N", 0.8333, 0.5, 0.2252], ["N", 0.0, 0.8333, 0.2252], ["N", 1.0, 0.3333, 0.2252], ["H", 0.3333, 1.0, 0.2461], ["H", 0.1667, 0.1667, 0.2461], ["H", 0.3333, 0.5, 0.2461], ["H", 0.5, 0.8333, 0.2461], ["H", 0.6667, 0.6667, 0.2461], ["H", 0.6667, 0.1667, 0.2461], ["H", 0.8333, 0.5, 0.2461], ["H", 0.0, 0.8333, 0.2461], ["H", 1.0, 0.3333, 0.2461], ["O", 0.3181, 0.5867, 0.8488], ["Nd", 0.0711, 0.6142, 0.9442], ["Sc", 0.2797, 0.5012, 0.9286], ["O", 0.7242, 0.4726, 0.7763], ["Nd", 0.5624, 0.1499, 0.8787], ["O", 0.8824, 0.6857, 0.9617], ["O", 0.0397, 0.7209, 0.908], ["Nd", 0.0781, 0.5744, 0.8355], ["O", 0.3274, 0.3418, 0.677], ["O", 0.9963, 0.1595, 0.6599], ["O", 0.6348, 0.4874, 0.6605], ["O", 0.1354, 0.8913, 0.7873], ["Nd", 0.4386, 0.7883, 0.738], ["O", 0.3063, 0.6594, 0.9588], ["Sc", 0.3979, 0.7834, 0.866], ["N", 0.9063, 0.6518, 0.8426], ["O", 0.6902, 0.0612, 0.9051], ["Nd", 0.5183, 0.8537, 0.9338], ["Sc", 0.164, 0.1633, 0.8852], ["O", 0.7802, 0.2796, 0.6618], ["O", 0.2981, 0.341, 0.9044], ["O", 0.2173, 0.3492, 0.9614], ["Nd", 0.1674, 0.4508, 0.7589], ["Sc", 0.9962, 0.867, 0.9353], ["O", 0.9898, 0.1254, 0.9064], ["N", 0.0532, 0.5138, 0.7913], ["Sc", 0.6504, 0.1531, 0.6307], ["Nd", 0.3197, 0.3992, 0.8316], ["O", 0.6523, 0.3201, 0.6134], ["O", 0.4005, 0.5588, 0.7335], ["O", 0.4781, 0.2097, 0.9177], ["Nd", 0.9417, 0.2975, 0.8884], ["Sc", 0.7915, 0.4568, 0.6455], ["O", 0.8655, 0.9978, 0.8392], ["O", 0.5066, 0.5472, 0.9266], ["N", 0.0066, 0.2721, 0.7291], ["Sc", 0.6883, 0.6527, 0.9463], ["O", 0.1293, 0.8796, 0.6457], ["O", 0.5903, 0.5049, 0.8648], ["O", 0.7062, 0.6524, 0.7263], ["O", 0.983, 0.4718, 0.6125], ["Nd", 0.6889, 0.2378, 0.9422], ["O", 0.5869, 0.7796, 0.8649], ["O", 0.4522, 0.1095, 0.7777], ["O", 0.5032, 0.2264, 0.8399], ["N", 0.9799, 0.5838, 0.6661], ["O", 0.5174, 0.9689, 0.8425], ["Nd", 0.5113, 0.4636, 0.7053], ["Nd", 0.8138, 0.5835, 0.8862], ["O", 0.5093, 0.0056, 0.6077], ["Nd", 0.9725, 0.6352, 0.7684], ["N", 0.083, 0.4438, 0.9203], ["Nd", 0.6759, 0.4471, 0.8245], ["Nd", 0.3567, 0.0155, 0.8205], ["Sc", 0.6898, 0.6668, 0.6327], ["O", 0.1702, 0.8552, 0.9599], ["O", 0.5014, 0.4633, 0.8037], ["Sc", 0.3296, 0.9698, 0.6273], ["Sc", 0.9896, 0.2999, 0.6317], ["O", 0.165, 0.0067, 0.9118], ["Nd", 0.9595, 0.2288, 0.8171], ["Nd", 0.4162, 0.3355, 0.6354], ["N", 0.7237, 0.2608, 0.7314], ["Nd", 0.9701, 0.9682, 0.6369], ["N", 0.0795, 0.618, 0.7296], ["Nd", 0.8108, 0.8628, 0.7082], ["Nd", 0.5646, 0.0981, 0.7001], ["O", 0.771, 0.7792, 0.7969], ["Nd", 0.9717, 0.8673, 0.8222], ["Sc", 0.3338, 0.0246, 0.9379], ["O", 0.8254, 0.1595, 0.6109], ["O", 0.5013, 0.7632, 0.7795], ["Sc", 0.5976, 0.2852, 0.7585], ["O", 0.1439, 0.3005, 0.6116], ["N", 0.6575, 0.9602, 0.7208], ["O", 0.1766, 0.0208, 0.855], ["O", 0.3716, 0.9303, 0.8986], ["N", 0.8776, 0.2341, 0.9619], ["N", 0.5105, 0.5412, 0.6131], ["Nd", 0.7923, 0.9375, 0.8846], ["O", 0.7633, 0.355, 0.8999], ["O", 0.3812, 0.6755, 0.9025], ["Sc", 0.4242, 0.333, 0.9377], ["O", 0.8913, 0.3497, 0.8455], ["O", 0.7985, 0.8154, 0.6633], ["N", 0.065, 0.967, 0.7133], ["O", 0.1716, 0.3169, 0.7958], ["Sc", 0.8014, 0.1361, 0.7459], ["Nd", 0.6018, 0.6194, 0.7703], ["N", 0.6047, 0.4366, 0.9673], ["N", 0.8014, 0.7666, 0.9118], ["Sc", 0.0274, 0.2029, 0.9452], ["O", 0.4758, 0.0799, 0.6562], ["O", 0.7755, 0.8476, 0.6074], ["N", 0.5005, 0.02, 0.9585], ["O", 0.4477, 0.2667, 0.7315], ["O", 0.3034, 0.1226, 0.6098], ["O", 0.2371, 0.8022, 0.8495], ["O", 0.7835, 0.0944, 0.7864], ["Nd", 0.1213, 0.1965, 0.6987], ["O", 0.1071, 0.262, 0.8568], ["Sc", 0.0549, 0.6773, 0.6293], ["Nd", 0.9273, 0.4131, 0.7048], ["Nd", 0.2575, 0.0325, 0.7489], ["O", 0.3276, 0.1664, 0.9632], ["O", 0.9955, 0.0148, 0.9615], ["Sc", 0.5006, 0.5925, 0.8848], ["Sc", 0.1794, 0.8777, 0.8824], ["Nd", 0.6517, 0.8968, 0.8137], ["N", 0.2438, 0.7699, 0.6056], ["Nd", 0.1176, 0.7921, 0.6951], ["O", 0.8536, 0.6448, 0.615], ["O", 0.3467, 0.9319, 0.7191], ["O", 0.6457, 0.7948, 0.9631]]}, "definitions": "The barrier for holes is the channel's valence edge less the insulator's, and that for electrons is the insulator's conduction edge less the channel's. By our own rule, the glass's valence edge passes over one filled level for every 20 anions, which in oxides usually puts it 0.2 to 0.7 eV under the highest, and with nitrogen can put it further. Its conduction edge passes over up to as many empty levels that are spread over fewer than ten atoms.", "run_times": ["r²SCAN and HSE06 on the channel's crystal in our DFT code (4 atoms): 11 s on 16 vCPUs (Intel Xeon).", "melt, quench and vibrations of the glass with PET-MAD, 6 runs (99 atoms): 1,910 to 2,175 s each on 4 vCPUs (AMD EPYC).", "r²SCAN relaxation of the glass in our DFT code, 6 runs (99 atoms): 373 to 821 s each on 16 vCPUs (Intel Xeon).", "levels of the glass in our DFT code, once with HSE06 and twice with dielectric-dependent PBE0, 6 runs (99 atoms): 440 to 670 s each on 16 vCPUs (Intel Xeon).", "melt and quench of the insulator on the channel with PET-MAD, 10 runs (282 atoms): 551 to 1,430 s each on 16 vCPUs (AMD EPYC, Intel Xeon).", "r²SCAN relaxation of the stack in our DFT code, 10 runs (372 atoms): 757 to 1,486 s each on 16 vCPUs (Intel Xeon)."]}